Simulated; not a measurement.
{"molecule": "Mo(EtCp)", "what": "The cross section and rate for the ionisation of (ethylcyclopentadienyl)molybdenum by electrons, with its polarisability, in the gas", "formula": "C7H9Mo", "ligands": {"EtCp": "ethylcyclopentadienyl"}, "about": "Each species is calculated as one molecule in vacuum, in its lowest form found. Molecules are chosen to fill series, and some have never been made.", "series": ["The ions of M(EtCp), in the gas", "The ions of MoX, in the gas", "The ions of Mo(EtCp)Hₙ, in the gas", "The ions of Mo(EtCp)(CO)ₙ, in the gas"], "method": {"structure": "The lowest form found of the neutral, a sextet, from starts that the learned potential OrbMol-v2 proposed. It was relaxed in ωB97X-D3(BJ), in PySCF.", "cross_section": "The binary-encounter-Bethe (BEB) model of Kim and Rudd (Phys. Rev. A 50, 3954), a formula with no fitted constant, on the binding and kinetic energies of Hartree–Fock orbitals from PySCF 2.15.1. Those are in def2-TZVP. The level with the largest share (75%) of the orbital that ωB97X-D3(BJ)'s ion lacks is moved to ωB97M-V's vertical ionisation energy, as is any that lies above that, and the others keep Hartree–Fock's energies, which are often too deep. The rates depend strongly on those levels, so they're rougher than the peak. It's the total over all the ions that a collision gives, but leaves out excitation followed by autoionisation. Orbitals of like energies are listed together. Atoms beyond Ne have that basis uncontracted, and SBKJC core potentials, after Huo and Kim (Chem. Phys. Lett. 319, 576). Ionisation from those cores is left out.", "on_G₀W₀'s_levels": "The same sum, on ωB97X-D3(BJ)'s orbitals in that basis, with their binding energies from PySCF's G₀W₀ (density-fitted, by analytic continuation), and with no level moved. Each estimates a band of the photoelectron spectrum, without spin–orbit coupling, though beyond about 20 eV a real band often breaks up into satellites. Levels that DFT puts deeper than 40 eV only keep DFT's energies, and are marked so. A level's make-up is Löwdin's, in the free atoms' orbitals. Each spin has levels of its own, which only roughly stand for the ion's multiplets.", "dipole_and_polarisability": "ωB97M-V without its VV10 term, in PySCF, with all electrons in x2c-TZVPPall and diffuse functions. The polarisability is the electronic part alone, from the dipole in small static fields."}, "checks_against_measurements": ["On 1 measured peak cross section of a transition metal's compound, BEB on Hartree–Fock's levels is off by 0.30 Å² (2.0%), but that is too few to judge. BEB on G₀W₀'s levels is off by 9.7%.", "The rates, and the cross sections away from the peak, aren't checked.", "On 23 measured first photoelectron bands of transition metals' compounds (mostly closed shells), G₀W₀ is off by a mean of 0.25 eV (2.6%) and at most 0.7 eV, which passes the limit of 5% that was set beforehand. Their deeper levels aren't checked.", "On 16 measured polarisabilities (of hydrides, halides, three metallocenes and OsO4), ωB97M-V is off by a mean of 0.31 Å³ (3.6%), which passes the limit of 6% that was set beforehand, as do its trends. It had no case like this one, so this counts as unchecked."], "vertical_ionisation_energy_eV": {"ωB97M-V": 5.92, "PBE0-D3(BJ)": 5.94, "r²SCAN-D4": 6.03, "B2GP-PLYP-D3(BJ)": 5.89, "CCSD(T)": 6.01}, "Hartree–Fock_orbitals_[binding_eV,kinetic_eV,electrons]": [[6.2, 16.1, 1, "moved to the ionisation energy"], [7.2, 36.6, 1], [8.9, 30.7, 1], [9.2, 30.0, 1], [9.4, 34.2, 1], [10.3, 50.1, 1], [10.6, 52.6, 1], [10.9, 51.7, 1], [11.4, 43.2, 1], [13.3, 33.4, 4], [13.6, 32.4, 2], [14.6, 33.0, 3], [14.7, 29.1, 1], [15.2, 33.1, 4], [15.9, 30.0, 2], [16.8, 24.3, 2], [18.7, 30.2, 2], [19.8, 32.6, 2], [20.4, 35.1, 2], [23.1, 35.9, 2], [26.1, 40.5, 4], [28.7, 36.3, 2], [32.0, 38.3, 2], [45.5, 51.1, 2], [46.4, 50.2, 1], [53.0, 49.5, 3], [77.9, 33.1, 1], [83.5, 32.4, 1], [305.8, 435.9, 14]], "BEB_cross_section_Å²": {"8 eV": 0.835, "10 eV": 1.89, "12 eV": 3.27, "15 eV": 5.48, "20 eV": 9.85, "30 eV": 16.0, "50 eV": 20.8, "70 eV": 21.6, "100 eV": 20.8, "200 eV": 16.4, "500 eV": 9.55, "1000 eV": 5.78}, "its_peak": {"eV": 70, "Å²": 21.6}, "BEB_rate_coefficient_for_Maxwellian_electrons_m³_per_s": {"kT = 2 eV": {"value": 2.3e-15, "with_the_methods'_highest_and_lowest_ionisation_energies": [2.2e-15, 2.4e-15]}, "kT = 3 eV": {"value": 1e-14, "with_the_methods'_highest_and_lowest_ionisation_energies": [1e-14, 1e-14]}, "kT = 5 eV": {"value": 4.4e-14, "with_the_methods'_highest_and_lowest_ionisation_energies": [4.4e-14, 4.4e-14]}, "kT = 10 eV": {"value": 1.8e-13, "with_the_methods'_highest_and_lowest_ionisation_energies": [1.8e-13, 1.8e-13]}}, "on_G₀W₀'s_levels": {"G₀W₀_levels_[binding_eV,kinetic_eV,electrons,make-up]": [[6.0, 33.4, 1, "35% Mo 4d, 32% C 2p"], [6.1, 42.2, 1, "51% Mo 4d, 43% C 2p"], [7.7, 46.5, 1, "85% Mo 4d"], [7.9, 49.9, 2, "95% Mo 4d"], [8.4, 33.0, 1, "81% C 2p"], [8.6, 31.4, 1, "87% C 2p"], [9.2, 38.2, 1, "55% C 2p, 38% Mo 4d"], [9.5, 37.5, 1, "57% C 2p, 40% Mo 4d"], [12.1, 34.9, 4, "69% C 2p, 29% H 1s"], [12.4, 32.3, 2, "74% C 2p, 22% H 1s"], [12.9, 36.4, 2, "77% C 2p, 20% H 1s"], [13.1, 32.3, 2, "74% C 2p, 20% H 1s"], [13.4, 31.8, 4, "75% C 2p"], [14.4, 30.6, 2, "70% C 2p, 24% H 1s"], [15.3, 24.9, 2, "68% C 2p, 26% H 1s"], [16.5, 31.6, 2, "62% C 2p, 21% H 1s"], [17.4, 31.9, 2, "52% C 2p, 26% H 1s"], [17.7, 35.6, 2, "52% C 2p, 23% C 2s"], [20.2, 36.9, 2, "38% C 2s, 31% C 2p"], [22.0, 41.3, 4, "54% C 2s, 29% C 2p"], [24.5, 36.9, 2, "59% C 2s, 20% H 1s"], [26.5, 38.9, 2, "65% C 2s, 22% C 2p"], [41.9, 50.3, 3, "99% Mo 4p", "DFT's"], [45.3, 49.8, 3, "99% Mo 4p", "DFT's"], [69.3, 33.1, 1, "98% Mo 4s", "DFT's"], [72.1, 32.9, 1, "98% Mo 4s", "DFT's"], [279.5, 435.5, 14, "99% C 1s", "DFT's"]], "BEB_cross_section_Å²": {"8 eV": 0.79, "10 eV": 2.42, "12 eV": 4.16, "15 eV": 7.44, "20 eV": 12.9, "30 eV": 20.2, "50 eV": 25.4, "70 eV": 26.1, "100 eV": 24.9, "200 eV": 19.3, "500 eV": 11.2, "1000 eV": 6.72}, "its_peak": {"eV": 66, "Å²": 26.1}, "BEB_rate_coefficient_for_Maxwellian_electrons_m³_per_s": {"kT = 2 eV": 2.8e-15, "kT = 3 eV": 1.3e-14, "kT = 5 eV": 5.7e-14, "kT = 10 eV": 2.2e-13}, "agreement": "Its first level, at 6.05 eV, is 2% above ωB97M-V's vertical ionisation energy without its spin–orbit shift. Its peak is 21% above that on Hartree–Fock's levels, and its rate at kT = 3 eV is 26% above theirs."}, "in_ωB97M-V": {"dipole_moment_D": 1.14, "mean_polarisability_Å³": "It has no value, since the dipole didn't change linearly with the field."}, "atoms_in_ωB97X-D3(BJ)_Å": "Mo 0.000 0.000 0.000; C 2.427 0.136 0.197; C 1.800 1.402 0.438; C 1.861 2.218 1.707; C 1.797 1.397 2.994; C 1.283 1.859 -0.821; C 1.574 0.881 -1.806; C 2.272 -0.183 -1.176; H 2.953 -0.465 0.939; H 1.042 2.954 1.691; H 2.798 2.804 1.693; H 1.852 2.049 3.879; H 0.857 0.823 3.047; H 2.632 0.681 3.057; H 0.789 2.818 -0.986; H 1.302 0.935 -2.861; H 2.630 -1.091 -1.664", "run_times": ["ωB97X-D3(BJ) relaxations of a neutral species, with its vibrations, and its single points in four functionals and with spin–orbit coupling, and its ions at that structure, its Hartree–Fock orbitals and its dipole in small fields, in PySCF (17 atoms): 3,669 s on 8 vCPUs (AMD EPYC).", "ωB97X-D3(BJ) single points of a neutral and its cation, with the neutral's Hartree–Fock orbitals and G0W0 levels, in PySCF (17 atoms): 263 s on 8 vCPUs (AMD EPYC)."]}